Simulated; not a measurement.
{"formula": "Ta3NbAu", "space_group": "P-1", "property": "optical response and colour of a metal", "method": {"name": "r²SCAN", "program": "dft", "known_error": "In our tests on 21 metals, its reflectance near 633 nm missed the measured one by 4 percentage points in the median, but by 19 to 28 in copper, TiN and AuAl₂, and in an earlier test by 38 in VN."}, "notes": ["The spectrum is that of independent particles, without local fields or spin–orbit coupling. The free electrons' damping isn't calculated, but taken as 0.1 eV. The transitions between bands are smeared by 0.1 eV, and their lifetimes, which would smooth peaks and dips, are left out.", "A reflectance is a flat surface's at normal incidence, and the colour is that of its mirror reflection in daylight. They and ε are means over polarisations. The film is free-standing and has that mean ε, and the sunlight is AM1.5G. The sphere is far smaller than the wavelength, and a value for a range is a mean over photon energy.", "r²SCAN puts the filled d bands of Au too high, so any transitions from them begin too low, in a true metal by some tenths of an eV.", "The lowest plasmon is taken as the first energy at which ε₁ rises through zero with an ε₂ under 2, or under 5 if that zero is sharp. The strongest peak of energy loss can lie far higher. Over 8 eV ε₁ often grazes zero, so the plasmon can be many eV wide, and another zero could have counted. Its energy hasn't been tested against measurement."], "values": {"unscreened_plasma_energy_of_free_electrons_eV": 3.11, "least_unscreened_plasma_energy_over_polarisations_eV": 2.91, "polarisation_of_plasmon_and_onset": "none, as they are those of the mean ε", "lowest_plasmon_eV": 20.88, "interband_onset_eV": null, "reflectance_percent": {"450 nm": 53, "550 nm": 58, "633 nm": 63, "650 nm": 64}, "permittivity_at_633_nm": {"ε1": -8.1, "ε2": 24}, "interband_ε2": {"0.5 eV": 132, "0.75 eV": 87, "1 eV": 64, "1.25 eV": 46, "1.5 eV": 36, "2 eV": 23, "3 eV": 16, "5 eV": 13}, "plasmonic_quality_−ε1/ε2_at_633_nm": 0.34, "colour_CIELAB": {"L*": 81, "a*": 2, "b*": 5, "C*": 6}, "sunlight_absorbed_by_an_opaque_piece_percent": 35, "daylight_through_a_10_nm_film_percent": 21, "width_of_hyperbolic_range_eV": 0.0, "absorption_of_a_small_sphere_in_water_um2_per_um3": {"400 to 700 nm": 14, "700 to 1350 nm": 3.4}, "mean_interband_ε2_from_800_to_2500_nm": 68}, "structure": {"cell": {"a": 5.414, "b": 5.59, "c": 7.193, "alpha": 67.27, "beta": 76.81, "gamma": 62.57}, "sites": [["Ta", "2i", 0.0404, 0.2488, 0.4055], ["Ta", "2i", 0.1439, 0.7431, 0.1983], ["Ta", "2i", 0.2426, 0.2555, 0.0134], ["Nb", "2i", 0.3499, 0.754, 0.8004], ["Au", "2i", 0.452, 0.2511, 0.614]], "relaxed_in": "r²SCAN", "starting_structure": "a calculated one from the Alexandria database"}, "ground_state": {"method": "r²SCAN", "program": "dft", "energy_above_hull_meV_per_atom": 88, "magnetic_order": "none"}, "notes_on_the_results": {"notes": ["The free electrons' plasma energy is 3.11 eV (3.2 at 23° from b, 3.2 at 51° from a and 2.9 at 43° from a). With the transitions between bands, the lowest plasmon lies at 20.88 eV, where the mean ε₁ rises through zero and ε₂, with the free electrons' part, is 0.77.", "The mean ε₂ of the transitions between bands is already over 1 at 0.3 eV, the lowest energy that is looked at, so no onset is given. A clear window, in which it stays under 1 just above the plasmon, is looked for only where the plasmon lies under 5 eV.", "At 633 nm, depending on the polarisation, the reflectance runs from 61 to 65%, a contrast of 5 points by the unrounded values.", "The absorption of a small sphere of it in water has no strong, clear peak between 0.5 and 5 eV, but rises to 41 μm² per μm³ by 5 eV. The sphere's plasmon needs ε₁ near −3.5 and a small ε₂.", "From 2.68 eV to 4.25 eV, ε₁ is negative for one polarisation and positive for another, and that is the widest of several such stretches. But to count as hyperbolic it has to be larger in size than ε₂ in both, and no such range is 0.05 eV wide. Within that stretch it comes nearest at 3.76 eV, where ε is −1.6 + 14i nearly perpendicular to the ab plane and 1.4 + 14i at 47° from a."]}, "run_times": {"this_property": ["r²SCAN single point with independent-particle optics (10 atoms, 384 k-points, 165 bands, k·p interpolation between the k-points): 82 s on 16 vCPUs (AMD EPYC)."]}}